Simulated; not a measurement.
{"formula": "YBi2F11", "space_group": "Ibam", "property": "electric field gradients and quadrupole couplings", "method": {"name": "r²SCAN", "program": "dft", "known_error": "In our tests on 74 crystals, 83 quadrupole couplings of various elements lay typically 10% from the measured ones, and within 25% four times in five, though small ones can be far off."}, "notes": ["The gradients are for atoms at rest. Vzz is the tensor's principal value of largest size. A coupling is the size of eQVzz/h, for the isotope's tabulated quadrupole moment Q (Stone, IAEA, INDC(NDS)-0833, 2021, and for Bi arXiv:2503.19488). A site's number counts its element's sites in the structure's order. The gradients are calculated with harder PAW data than usual, which can change the gradients at elements other than Bi by about a tenth.", "Spin–orbit coupling is left out, which can move the gradients at and beside Bi. In our tests it moved some heavy elements' by next to nothing, and Bi's in Bi₂Se₃ by over half."], "caution": "Some of these results are doubtful; see the notes after them.", "structure": {"cell": {"a": 8.13, "b": 10.205, "c": 10.772}, "sites": [["Y", "4a", 0, 0, 0.25], ["Bi", "8j", 0.1444, 0.3187, 0], ["F", "4d", 0.5, 0, 0], ["F", "8j", 0.1326, 0.7156, 0], ["F", "16k", 0.0985, 0.1777, 0.1432], ["F", "16k", 0.2173, 0.0706, 0.365]], "relaxed_in": "r²SCAN", "starting_structure": "a calculated one from the Alexandria database"}, "values": {"sites": {"Y": {"Vzz_1e21_V_per_m2": 5.06, "asymmetry": 0.11}, "Bi": {"Vzz_1e21_V_per_m2": 7.78, "asymmetry": 0.43, "Vzz_axis": "along c", "isotope": "209Bi", "quadrupole_coupling_size_MHz": 79.4, "highest_NQR_line_MHz": 13.0}, "F1": {"Vzz_1e21_V_per_m2": 23.3, "asymmetry": 0.18}, "F2": {"Vzz_1e21_V_per_m2": 18.5, "asymmetry": 0.01}, "F3": {"Vzz_1e21_V_per_m2": 14.0, "asymmetry": 0.18}, "F4": {"Vzz_1e21_V_per_m2": 13.1, "asymmetry": 0.14}}}, "ground_state": {"method": "r²SCAN", "program": "dft", "energy_above_hull_meV_per_atom": 58, "magnetic_order": "none"}, "notes_on_the_results": {"notes": ["By Löwdin's projections, Bi's p orbital along the axis of Vzz holds 0.41 electrons, and the two across it 0.44 each on average. These counts move charge from anions to cations, so they compare only between sites with like neighbours, and to about 0.03 electron. In our tests an imbalance of under 0.2 electron followed the gradient poorly.", "At Y, F1, F2, F3 and F4, a coarser mesh of k-points may change the gradient by up to a quarter, or by 0.04 × 10²¹ V/m² where it is small.", "The remaining notes are on the crystal's structure and ground state.", "The ground state's bands, in r²SCAN, touch or overlap only slightly, and that functional can close a real gap."]}, "run_times": {"this_property": ["r²SCAN single point with electric field gradients, 2 runs (28 atoms, 800 eV cutoff): 31 s (5×5×5 k-mesh) and 49 s (256 k-points) on 16 vCPUs (AMD EPYC).", "r²SCAN single point (28 atoms, 6×6×6 k-mesh): 25 s on 16 vCPUs (AMD EPYC).", "Together these used 28 vCPU-minutes."]}}